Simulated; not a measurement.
{"formula": "Ba4OI6", "space_group": "P6_3mc", "property": "piezoelectric response", "method": {"name": "r²SCAN+rVV10, from the Berry phases and stresses of strained cells, the Born charges and the vibrations at Γ, at 0 K, with the response to a field in r²SCAN", "program": "dft", "known_error": "In our tests of r²SCAN on three crystals like wurtzite, d₃₃ was 2 to 20% from the measured one, and a soft crystal's coefficients, or those whose electrons' and atoms' parts largely cancel, can be much further off."}, "notes": ["The coefficients are the independent ones of one domain, in Voigt's notation, with x along a and y in the plane of a and b. e is for a held strain, and d for a free crystal. Both change sign in the inverted crystal.", "The values leave out spin–orbit coupling.", "The remaining notes are on the crystal's structure and ground state.", "The gap of a halide in r²SCAN+rVV10 is typically 25 to 35% too narrow, by our tests.", "With spin–orbit coupling a gap in r²SCAN+rVV10 is usually too narrow, so it needn't be nearer the real one than the gap without."], "caution": "The crystal's structure or ground state is in some doubt; see the notes after the results.", "structure": {"cell": {"a": 10.879, "c": 8.428}, "sites": [["Ba", "2b", "1/3", "2/3", 0], ["Ba", "6c", 0.2041, 0.7959, 0.393], ["O", "2b", "1/3", "2/3", 0.2989], ["I", "6c", 0.1363, 0.8637, 0.0083], ["I", "6c", 0.4679, 0.5321, 0.6966]], "relaxed_in": "r²SCAN+rVV10", "starting_structure": "a measured one from the Crystallography Open Database"}, "values": {"largest_longitudinal_e_C_per_m2": 0.16, "largest_longitudinal_d_pC_per_N": 7.0, "largest_shear_d_pC_per_N": 7.2, "size_of_hydrostatic_d_pC_per_N": 1.6, "largest_longitudinal_g_mV_m_per_N": 91.4, "largest_thickness_coupling_k2_percent": 0.9, "largest_shear_thickness_coupling_k2_percent": 0.8, "largest_clamped_film_e31f_C_per_m2": 0.12, "largest_harvesting_figure_GPa": 0.2, "e_C_per_m2": {"e15": -0.02, "e31": 0.05, "e33": -0.16}, "d_pC_per_N": {"d15": -1.7, "d31": 2.7, "d33": -7.0}, "elastic_constants_GPa": {"C11": 44.5, "C12": 18.9, "C13": 17.8, "C33": 36.6, "C44": 10.7}}, "ground_state": {"method": "r²SCAN+rVV10", "program": "dft", "energy_above_hull_meV_per_atom": 0, "magnetic_order": "none"}, "notes_on_the_results": {"notes": ["The longitudinal e is largest in size along c, at −0.16 C/m². Of that, +0.02 comes from the electrons with the atoms held, and −0.18 from the atoms' shifts, to which the vibration at 104 cm⁻¹ (78% Ba and 21% I, by kinetic energy) gives −0.16.", "A plate's most nearly longitudinal thickness vibration has a coupling k² of up to 0.9%, with the plate's normal along c. Along it, the static permittivity with the cell held is 8.5, and the stiffness against stretching is 37 GPa. A shear thickness vibration's k² is up to 0.8%, with the normal along any direction 37° from c. Its motion is along (x, y, z) = (0.77, 0.00, −0.64) if the normal lies between x and z, with an e of 0.08 C/m² in size and a stiffness at zero field of 11.2 GPa. The static permittivity along that normal is 8.4.", "In a film that its substrate holds in the plane, the transverse coefficient e₃₁,f, which is the charge on its faces for a stretch in the plane, is up to 0.12 C/m² in size, with the film's normal along c. With that normal, e₃₁,f is +0.12 C/m² for any stretch in the plane. Of the +0.12, −0.01 comes from the electrons with the atoms held, and +0.13 from the atoms' shifts, to which the vibration at 104 cm⁻¹ (78% Ba and 21% I, by kinetic energy) gives +0.10. The harvesting figure e₃₁,f²/ε is up to 0.20 GPa, with the normal along c, where the film's relative permittivity is 8.6.", "In size, the largest longitudinal d is 7.0 pC/N, along c. The largest voltage coefficient g of a plate with electrodes on its faces, which is d over the free crystal's permittivity, both along its normal, is 91.4 mV m/N, along c. The largest shear coefficient of any cut is 7.2 pC/N in size, with the field along any direction 37° from c, and the shear in a plane that contains the field. The hydrostatic coefficient, which is the polarisation that an equal pressure on all sides gives, is 1.6 pC/N in size. For a field along the polar axis, in whichever sense gives the larger result, the least of the three principal strain coefficients is −2.7 pC/N.", "The remaining notes are on the crystal's structure and ground state.", "The ground state's band edges weren't searched for again with spin–orbit coupling, so its gap with that may be too wide."]}, "run_times": {"this_property": ["r²SCAN+rVV10 finite-difference Γ-point phonons with their ground state (22 atoms, 3×3×3 k-mesh): 4.2 min on 16 vCPUs (AMD EPYC).", "r²SCAN DFPT permittivity and Born charges with their ground state (22 atoms, 3×3×3 k-mesh, further k-points of its own for the field's response): 55 s on 16 vCPUs (AMD EPYC).", "r²SCAN+rVV10 single point with Berry-phase polarisation, 3 runs (22 atoms, 3×3×3 k-mesh): 36 to 40 s each on 4 vCPUs (AMD EPYC), summing to 1.9 min.", "r²SCAN+rVV10 single point with Berry-phase polarisation, 2 runs (22 atoms, 3×3×3 k-mesh): 20 to 21 s each on 16 vCPUs (AMD EPYC).", "Together these used 1.7 vCPU-hours."]}}